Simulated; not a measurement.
{"title": "H₂S forming from SH and a neighbouring SH, on bare zinc-blende ZnS(110) (after 2 HBr)", "sort": "an anion's removal by a neighbour's proton", "process": "chemical etching, by neutral molecules or atoms in a vacuum, with no ions, light or solvent", "equation": "*SH + *SH → *S + H₂S(g)", "notation": "A star marks an atom that is bound to the rest of the solid, a dot a dangling bond, and (g) one molecule or atom in the gas.", "surface": "bare zinc-blende ZnS(110). The surface had already been through *Zn + *S + HBr(g) → *Zn–Br + *S–H. Then came *Zn + *S + HBr(g) → *Zn–Br + *S–H. Each earlier step gave the lowest such product that a search found, whatever its barrier. Their halogens were then tried in other places nearby, which gave no form over 0.1 eV lower.", "series": [{"series": "An anion takes a neighbour's proton and leaves (the earlier steps: 2 × HBr)", "what_changes": "the surface and its site", "here": "bare zinc-blende ZnS(110); SH"}], "method": {"slab": "The slab was cut from the bulk crystal, with 5 atomic layers and a bare, relaxed back. The lowest 2 are held. For this record DFT relaxed all but the 24 held atoms of the slab's 64 (Zn₃₀H₂S₃₀Br₂), in a periodic cell of 11.39 by 10.74 Å at 90° (1.22 nm²) that is 22.5 Å high.", "dft": "Plane-wave PAW DFT, with a cutoff of 510 eV (around which the plane waves fade out), a 2×2 mesh of k-points shifted from Γ by 0.5 and 0.5 of a step, Gaussian smearing of 0.01 eV and a dipole correction. Each gas is one molecule in a box, at the same cutoff. Structures were converged on r²SCAN+rVV10's own forces, to 0.03 eV/Å unless a doubt says otherwise, by our optimiser, in which a learned potential only chooses the next point. Each energy is then a single point with a search for lower electronic states, magnetic ones included. The values in HSE06-D3(BJ), rev-vdW-DF2, RPBE and ωB97M-V are such single points on r²SCAN+rVV10's structures, and not those methods' own minima or saddles. RPBE has no dispersion term, so can put a state that dispersion binds, as it does a large adsorbed molecule, far too high.", "search": "Paths were searched with the potential PET-MAD (PET-MAD-S 1.6, learned from r²SCAN without spin), with D3(BJ) added. From 2 choices of reacting atoms it relaxed 110 poses with the bonds half made, tried to climb from 4 of them to saddles, and drove the bonds from 10 other starts, and found 13 paths, repeats included. 3 of the lowest paths were then tried in DFT. The record gives the lowest, preferring those without side reactions. Each saddle has a negative curvature in DFT, and was followed down on both sides. A lower path, or another reaction altogether, may exist. Beside those counts, a second search from 22 new starts, with another learned potential, offered DFT one further path. The lowest product was also sought by a second search, from new starts.", "zero_point_terms": "They are harmonic, from the vibrations of 16 atoms at and around the reacting bonds, with all the others held.", "warnings": "The optimiser's points go through the program's interface for dynamics, which can warn of a trajectory's energy whenever the search jumps to an unrelated structure. A real change of electronic state at a given structure shows against its single point, and is then listed as a doubt."}, "known_errors": ["This sort of step hasn't been checked against measurements. Where 17 saddles from the same search were set against experiments, mostly for small molecules on silicon and metals, r²SCAN+rVV10's energy from the gas was off by 0.38 eV on average (70% of their mean size), and too low in 16.", "In a random 44 steps with a whole barrier, a harder search from another seed moved that by a mean 0.04 eV (3%), and lowered no highest saddle by over 0.05 eV, but in two it found only a barrier 0.3 or 0.5 eV (5 or 48%) higher. Of eight with a partial or stray path, it lowered one by 1.05 eV (75% of those barriers' mean). Of 11 with no barrier, it gave a saddle in one. ", "Energies are electronic ones, extrapolated to no smearing, with no zero-point, thermal or entropy terms and no spin–orbit coupling. They hold for this slab and coverage, and the slab's size wasn't varied for this case.", "A surface that earlier steps prepared may not be in its lowest form. "], "reacting_bonds": {"mechanism_searched": "A proton moves from SH to SH, which leaves as H₂S.", "site_and_mechanism": "directly", "bonds_to_form": ["S55–H64"], "bonds_to_break": ["S57–H64"], "bonds_free_to_break_or_stay": ["S55–Zn40", "S55–Zn50", "S55–Zn52"]}, "outcome": "Two saddles were found on the path.", "values": [{"quantity": "barrier", "definition": "The energy of saddle 2 less that of the surface before the step. It's the path's largest rise from a minimum to a later saddle.", "eV": {"r²SCAN+rVV10": 1.17, "HSE06-D3(BJ)": 1.18, "rev-vdW-DF2": 1.04, "RPBE": 0.97, "ωB97M-V": 1.11}, "agreement": "The slab's 4 methods with dispersion span 0.14 eV, or 12% of r²SCAN+rVV10's value.", "zero_point_term_to_add_eV": {"r²SCAN+rVV10": -0.03}}, {"quantity": "reverse barrier", "definition": "The energy of saddle 2 less that of the path's end. It's the largest such rise on the way back from the path's end.", "eV": {"r²SCAN+rVV10": 1.12, "HSE06-D3(BJ)": 1.07, "rev-vdW-DF2": 1.0, "RPBE": 0.93, "ωB97M-V": 1.04}, "agreement": "The slab's 4 methods with dispersion span 0.12 eV, or 11% of r²SCAN+rVV10's value.", "zero_point_term_to_add_eV": {"r²SCAN+rVV10": -0.03}}, {"quantity": "reaction energy", "definition": "The energy of the products apart less that of the surface before the step. It's negative where the step releases energy. The surface after was relaxed from this path's end, and may not be in its lowest form.", "eV": {"r²SCAN+rVV10": 1.09, "HSE06-D3(BJ)": 1.17, "rev-vdW-DF2": 0.97, "RPBE": 0.46, "ωB97M-V": 0.98}, "agreement": "The slab's 4 methods with dispersion agree on the sign, and span 0.20 eV, or 18% of r²SCAN+rVV10's value. RPBE, without dispersion, has the same sign as r²SCAN+rVV10.", "zero_point_term_to_add_eV": {"r²SCAN+rVV10": -0.07}}, {"quantity": "reaction energy to the lowest product found", "definition": "The same equation's energy, to the lowest product of a separate search over sites and conformers, which a learned potential proposed and DFT relaxed. No path to that product was calculated. This case's series take this value. Its route or site: directly. In it Zn42 is bonded to S45, S47, S36 and Br63; Zn52 is bonded to S55, Br61, S46 and Br63; Zn54 is bonded to S59, S48 and Br63; S55 is bonded to Zn50, Zn52 and Zn40. The lowest product also has Zn42–Br63, Zn52–Br63 and Zn54–Br63 formed, and Zn51–Br63 parted, which its energy includes.", "eV": {"r²SCAN+rVV10": 0.71, "HSE06-D3(BJ)": 0.79, "rev-vdW-DF2": 0.63, "RPBE": 0.11, "ωB97M-V": 0.6}, "agreement": "The slab's 4 methods with dispersion agree on the sign, and span 0.19 eV, or 27% of r²SCAN+rVV10's value. RPBE, without dispersion, has the same sign as r²SCAN+rVV10."}, {"quantity": "reaction energy before anything leaves", "definition": "The energy of the path's end less that of the surface before the step.", "eV": {"r²SCAN+rVV10": 0.06, "HSE06-D3(BJ)": 0.11, "rev-vdW-DF2": 0.04, "RPBE": 0.04, "ωB97M-V": 0.07}, "agreement": "The slab's 4 methods with dispersion agree on the sign, and span 0.07 eV. RPBE, without dispersion, has the same sign as r²SCAN+rVV10.", "zero_point_term_to_add_eV": {"r²SCAN+rVV10": 0.0}}, {"quantity": "desorption energy of what leaves", "definition": "The energy of the products apart less that of the path's end. It includes the surface's relaxation afterwards, and no barrier to it was searched for. In r²SCAN+rVV10 its surface after the step lies 0.38 eV above the lowest product found, so a better way to the gas may need up to that much less.", "eV": {"r²SCAN+rVV10": 1.03, "HSE06-D3(BJ)": 1.06, "rev-vdW-DF2": 0.93, "RPBE": 0.43, "ωB97M-V": 0.92}, "agreement": "The slab's 4 methods with dispersion agree on the sign, and span 0.14 eV, or 14% of r²SCAN+rVV10's value. RPBE, without dispersion, has the same sign as r²SCAN+rVV10.", "zero_point_term_to_add_eV": {"r²SCAN+rVV10": -0.07}}], "rate_constants": {"about": "log₁₀ of rates in s⁻¹ over one saddle at one site, by harmonic transition-state theory. Each takes its method's energies, and r²SCAN+rVV10's quantum vibrations of the atoms that the zero-point terms cover, with those under 50 cm⁻¹ raised to that. The spread is that of the methods with dispersion. It isn't the whole error, since tunnelling, other paths, anharmonic motion and the other atoms' entropy are left out. None is given where a barrier is too low for the theory, or from a molecule that the method binds by under 3kT. They haven't been checked against measurements, and aren't rates of growth or etching.", "tables": [{"of": "From the surface before the step over saddle 2.", "rates": [{"celsius": 25, "log10_per_second": {"r²SCAN+rVV10": -6.6, "HSE06-D3(BJ)": -6.7, "rev-vdW-DF2": -4.4, "RPBE": -3.2, "ωB97M-V": -5.5}, "spread_in_decades": 2.3}, {"celsius": 250, "log10_per_second": {"r²SCAN+rVV10": 1.9, "HSE06-D3(BJ)": 1.9, "rev-vdW-DF2": 3.2, "RPBE": 3.9, "ωB97M-V": 2.6}, "spread_in_decades": 1.3}, {"celsius": 600, "log10_per_second": {"r²SCAN+rVV10": 6.5, "HSE06-D3(BJ)": 6.4, "rev-vdW-DF2": 7.2, "RPBE": 7.6, "ωB97M-V": 6.8}, "spread_in_decades": 0.8}]}, {"of": "Backwards from the path's end over saddle 2.", "rates": [{"celsius": 25, "log10_per_second": {"r²SCAN+rVV10": -5.8, "HSE06-D3(BJ)": -5.1, "rev-vdW-DF2": -4.0, "RPBE": -2.8, "ωB97M-V": -4.6}, "spread_in_decades": 1.8}, {"celsius": 250, "log10_per_second": {"r²SCAN+rVV10": 2.2, "HSE06-D3(BJ)": 2.6, "rev-vdW-DF2": 3.3, "RPBE": 4.0, "ωB97M-V": 2.9}, "spread_in_decades": 1.1}, {"celsius": 600, "log10_per_second": {"r²SCAN+rVV10": 6.5, "HSE06-D3(BJ)": 6.8, "rev-vdW-DF2": 7.2, "RPBE": 7.6, "ωB97M-V": 6.9}, "spread_in_decades": 0.7}]}]}, "states": {"about": "All of these are r²SCAN+rVV10's, unless a key names another method. An atom's number is its place in the cell, and a bonded neighbour is any atom within about 1.3 times the sum of the covalent radii, which at a saddle can be a mere contact. Energies count from the surface before the step, with any arriving gas far away. An imaginary wavenumber is from DFT's curvature along a direction that the optimiser's model gave, so its size is a lower limit. Stiff vibrations are the harmonic ones above 1300 cm⁻¹, of the atoms around the reacting bonds alone. A slab's gap and edges are those of the whole thin slab at its k-points, surface states and underside included, so they aren't the material's own. Those points omit Γ, so they can overstate even the slab's gap, and serve only to compare states. Where a molecule has no bound empty level, its LUMO is a state of its box. The dipole is the whole cell's, and is positive where its positive end is on top.", "in_order": [{"state": "the surface before the step", "is": "a minimum", "energy_eV": 0.0, "lengths_Å": {"S55–H64": 3.91, "S57–H64": 1.36, "S55–Zn40": 2.39, "S55–Zn50": 2.31, "S55–Zn52": 2.43}, "stiff_vibrations_per_cm": [2484, 2501], "bonded_neighbours_Å": {"Zn40": "S45 2.27, S34 2.32, S43 2.32, S55 2.39", "Zn50": "S59 2.21, S44 2.24, S55 2.31", "Zn52": "Br61 2.26, S46 2.31, S55 2.43, S57 2.43", "S55": "H62 1.36, Zn50 2.31, Zn40 2.39, Zn52 2.43", "S57": "H64 1.36, Zn54 2.31, Zn42 2.39, Zn52 2.43", "H64": "S57 1.36"}, "bader_charges_e": {"Zn40": 0.96, "Zn50": 0.94, "Zn52": 0.98, "S55": -0.55, "S57": -0.55, "H64": 0.12}, "gap_eV": {"r²SCAN+rVV10": 3.32, "HSE06-D3(BJ)": 4.02}, "band_edges_from_the_vacuum_eV": {"r²SCAN+rVV10": {"highest_filled": -6.94, "lowest_empty": -3.63}, "HSE06-D3(BJ)": {"highest_filled": -7.42, "lowest_empty": -3.4}}, "dipole_e_Å": -0.5}, {"state": "the path's start", "is": "a minimum", "energy_eV": 0.0, "lengths_Å": {"S55–H64": 3.9, "S57–H64": 1.36, "S55–Zn40": 2.39, "S55–Zn50": 2.31, "S55–Zn52": 2.43}}, {"state": "saddle 1", "is": "a saddle", "energy_eV": 0.98, "lengths_Å": {"S55–H64": 1.5, "S57–H64": 3.49, "S55–Zn40": 2.44, "S55–Zn50": 2.83, "S55–Zn52": 3.59}, "angles_deg": {"S57–H64–S55": 112, "Zn40–S55–H64": 105, "Zn50–S55–H64": 144, "Zn52–S55–H64": 77}, "imaginary_wavenumber_per_cm": 49, "stiff_vibrations_per_cm": [1332, 2641], "bonded_neighbours_Å": {"Zn40": "S45 2.28, S43 2.32, S34 2.34, S55 2.44", "Zn50": "S59 2.27, S44 2.28, Br61 2.54", "Zn52": "S57 2.23, S46 2.25, Br61 2.45", "S55": "H62 1.35, H64 1.50, Zn40 2.44", "S57": "Zn52 2.23, Zn54 2.27, Zn42 2.35", "H64": "S55 1.50, Br63 1.88"}, "bader_charges_e": {"Zn40": 0.95, "Zn50": 0.98, "Zn52": 0.95, "S55": -0.29, "S57": -0.88, "H64": 0.25}, "gap_eV": {"r²SCAN+rVV10": 3.25, "HSE06-D3(BJ)": 3.98}, "dipole_e_Å": -0.17, "other_bonds_since_the_reactants": "Zn50–Br61 and Br63–H64 formed"}, {"state": "intermediate 1", "is": "a minimum", "energy_eV": 0.94, "lengths_Å": {"S55–H64": 1.4, "S57–H64": 3.38, "S55–Zn40": 2.48, "S55–Zn50": 3.27, "S55–Zn52": 3.78}, "other_bonds_since_the_reactants": "Zn50–Br61 formed"}, {"state": "saddle 2", "is": "a saddle", "energy_eV": 1.17, "lengths_Å": {"S55–H64": 1.38, "S57–H64": 4.04, "S55–Zn40": 3.3, "S55–Zn50": 3.46, "S55–Zn52": 4.4}, "angles_deg": {"S57–H64–S55": 125, "Zn40–S55–H64": 95, "Zn50–S55–H64": 127, "Zn52–S55–H64": 67}, "imaginary_wavenumber_per_cm": 91, "stiff_vibrations_per_cm": [2260, 2603], "bonded_neighbours_Å": {"Zn40": "S45 2.24, S43 2.25, S34 2.33", "Zn50": "S59 2.23, S44 2.25, Br61 2.46", "Zn52": "S57 2.21, S46 2.24, Br61 2.44", "S55": "H62 1.35, H64 1.38", "S57": "Zn52 2.21, Zn54 2.25, Zn42 2.33", "H64": "S55 1.38"}, "bader_charges_e": {"Zn40": 0.94, "Zn50": 0.96, "Zn52": 0.95, "S55": -0.12, "S57": -0.85, "H64": 0.13}, "gap_eV": {"r²SCAN+rVV10": 3.04, "HSE06-D3(BJ)": 3.77}, "dipole_e_Å": -0.4, "other_bonds_since_the_reactants": "Zn50–Br61 formed"}, {"state": "the path's end", "is": "a minimum", "energy_eV": 0.06, "lengths_Å": {"S55–H64": 1.39, "S57–H64": 5.32, "S55–Zn40": 4.62, "S55–Zn50": 4.67, "S55–Zn52": 6.11}, "stiff_vibrations_per_cm": [2084, 2680], "bonded_neighbours_Å": {"Zn40": "S45 2.26, S43 2.28, S34 2.31, Br61 2.70", "Zn50": "S59 2.19, S44 2.20, Br61 2.49", "Zn52": "S57 2.19, S46 2.21, Br61 2.51", "S55": "H62 1.35, H64 1.39, Zn49 2.43", "S57": "Zn52 2.19, Zn54 2.25, Zn42 2.35", "H64": "S55 1.39"}, "bader_charges_e": {"Zn40": 0.95, "Zn50": 0.93, "Zn52": 0.94, "S55": -0.11, "S57": -0.85, "H64": 0.16}, "gap_eV": {"r²SCAN+rVV10": 3.36, "HSE06-D3(BJ)": 4.06}, "dipole_e_Å": -0.08, "other_bonds_since_the_reactants": "Zn40–Br61, Zn49–S55 and Zn50–Br61 formed"}, {"state": "the surface after the step", "is": "a minimum", "bonded_neighbours_Å": {"Zn40": "S45 2.26, S43 2.29, S34 2.31, Br61 2.66", "Zn50": "S59 2.19, S44 2.21, Br61 2.48", "Zn52": "S57 2.19, S46 2.21, Br61 2.50", "S57": "Zn52 2.19, Zn54 2.24, Zn42 2.34"}, "bader_charges_e": {"Zn40": 0.96, "Zn50": 0.93, "Zn52": 0.94, "S57": -0.83}, "gap_eV": {"r²SCAN+rVV10": 2.96, "HSE06-D3(BJ)": 3.67}, "band_edges_from_the_vacuum_eV": {"r²SCAN+rVV10": {"highest_filled": -6.57, "lowest_empty": -3.61}, "HSE06-D3(BJ)": {"highest_filled": -7.04, "lowest_empty": -3.37}}, "dipole_e_Å": -0.46, "other_bonds_since_the_reactants": "Zn40–Br61 and Zn50–Br61 formed"}, {"state": "the leaving gas", "is": "a molecule of H₂S", "lengths_Å": {"S55–H64": 1.34}, "stiff_vibrations_per_cm": [2703, 2717], "bonded_neighbours_Å": {"S55": "H62 1.34, H64 1.34", "H64": "S55 1.34"}, "bader_charges_e": {"S55": 0.06, "H64": -0.03}, "homo_lumo_gap_eV": {"r²SCAN+rVV10": 6.18, "HSE06-D3(BJ)": 6.45}}]}, "structures": {"about": "Positions in Å of the reacting groups and the atoms that hold them, with the vacuum along +z. The minima and saddles are r²SCAN+rVV10's. The slab is periodic in its plane, so two bonded atoms may be printed a cell apart.", "the path's start": "S34 5.69 4.03 9.90; Zn40 5.75 2.60 11.73; Zn42 9.43 2.60 11.73; S43 3.80 1.35 11.85; S44 3.81 6.75 11.83; S45 7.59 1.26 11.83; S46 7.59 6.73 11.85; Zn49 3.83 -0.38 13.36; Zn50 3.65 5.09 13.32; Zn52 7.60 5.63 13.88; Zn54 11.54 5.08 13.32; S55 5.73 4.12 13.57; S57 9.46 4.12 13.57; S59 1.90 3.88 13.93; Br61 7.59 6.46 15.99; H62 5.79 3.27 14.63; Br63 7.61 1.63 15.53; H64 9.38 3.27 14.63", "saddle 1": "S34 5.69 3.99 9.99; Zn40 5.70 2.47 11.77; Zn42 9.44 2.77 11.94; S43 3.70 1.30 11.73; S44 3.85 6.73 11.83; S45 7.65 1.30 11.85; S46 7.59 6.79 11.74; Zn49 3.75 -0.41 13.25; Zn50 3.81 5.33 13.63; Zn52 7.81 5.53 13.59; Zn54 11.41 5.07 13.35; S55 5.32 2.99 14.13; S57 9.46 4.07 13.90; S59 1.97 4.04 13.90; Br61 5.86 6.00 14.99; H62 4.71 1.80 14.21; Br63 7.76 1.33 15.70; H64 6.51 2.45 14.84", "saddle 2": "S34 5.69 3.98 10.00; Zn40 5.69 2.33 11.65; Zn42 9.45 2.74 11.96; S43 3.70 1.28 11.78; S44 3.84 6.79 11.76; S45 7.64 1.28 11.94; S46 7.61 6.77 11.71; Zn49 3.85 -0.41 13.33; Zn50 3.70 5.37 13.50; Zn52 7.82 5.42 13.48; Zn54 11.42 5.07 13.32; S55 4.91 2.42 14.85; S57 9.50 4.04 13.90; S59 1.96 4.02 13.88; Br61 5.78 5.51 14.81; H62 4.59 1.12 15.07; Br63 8.13 1.18 15.80; H64 6.19 2.18 15.30", "the path's end": "S34 5.69 4.02 9.92; Zn40 5.72 2.50 11.65; Zn42 9.47 2.66 11.92; S43 3.79 1.31 11.89; S44 3.80 6.79 11.75; S45 7.61 1.28 11.90; S46 7.58 6.76 11.76; Zn49 3.83 -0.20 13.72; Zn50 3.54 5.17 13.22; Zn52 7.86 5.15 13.25; Zn54 11.38 5.04 13.29; S55 3.87 1.22 15.69; S57 9.53 3.91 13.90; S59 1.87 3.92 13.88; Br61 5.68 4.06 13.85; H62 3.88 0.17 16.53; Br63 7.48 1.34 15.73; H64 5.26 1.32 15.73"}, "run_times": ["search for the lowest product with the learned potential PET-MAD and D3(BJ), 3 runs (62 to 64 atoms): 109 to 152 s each on 16 vCPUs (AMD EPYC, Intel Xeon).", "r²SCAN+rVV10 relaxation, with the learned potential PET-MAD choosing the steps, 14 runs (60 to 64 atoms): 33 to 110 s each on 16 vCPUs (AMD EPYC, Intel Xeon, Intel Xeon 6975P-C).", "r²SCAN+rVV10 single point, with a search for lower electronic states, 21 runs (60 to 64 atoms): 56 to 198 s each on 16 vCPUs (AMD EPYC, AMD EPYC 9755, Intel Xeon).", "r²SCAN+rVV10 relaxation of a molecule in the DFT code, with the learned potential PET-MAD choosing the steps, 2 runs (2 to 3 atoms): 11 to 17 s each on 8 vCPUs (AMD EPYC).", "r²SCAN+rVV10 single point of a molecule in the DFT code, with a search for lower electronic states, 2 runs (2 to 3 atoms): 13 to 38 s each on 8 vCPUs (AMD EPYC, Intel Xeon).", "relaxations with the learned potential PET-MAD and D3(BJ), 3 runs (61 to 64 atoms): 67 to 207 s each on 8 vCPUs (AMD EPYC, Intel Xeon).", "search for the step's paths with the learned potential PET-MAD and D3(BJ) (64 atoms): 393 s on 16 vCPUs (Intel Xeon).", "starts for a second search with the learned potential PET-MAD and D3(BJ) (64 atoms): 196 s on 8 vCPUs (AMD EPYC).", "searches for saddles and their ends with a learned potential, and not DFT (64 atoms): 32 s on one shared H100.", "single points on a second search's paths with the learned potential PET-MAD and D3(BJ) (64 atoms): 30 s on 4 vCPUs (Intel Xeon).", "r²SCAN+rVV10 search for saddles and their ends in the DFT code, with the learned potential PET-MAD choosing the steps (64 atoms): 4,003 s on 16 vCPUs (Intel Xeon).", "first guesses at the step's saddles with the learned potential PET-MAD and D3(BJ) (64 atoms): 214 s on 16 vCPUs (AMD EPYC).", "relaxations with a learned potential, and not DFT (61 atoms): 3 s on one shared H100.", "checks of the proposed structures with the learned potential PET-MAD and D3(BJ) (64 atoms): 19 s on 8 vCPUs (Intel Xeon).", "rev-vdW-DF2 single point, with a search for lower electronic states, 2 runs (61 to 64 atoms): 69 to 76 s each on 16 vCPUs (Intel Xeon).", "RPBE single point, with a search for lower electronic states, 2 runs (61 to 64 atoms): 50 to 52 s each on 16 vCPUs (AMD EPYC, Intel Xeon).", "HSE06-D3(BJ) single point, with a search for lower electronic states, 2 runs (61 to 64 atoms): 18 s each on one H100.", "ωB97M-V single point, with a search for lower electronic states, 2 runs (61 to 64 atoms): 32 to 53 s each on one H100.", "rev-vdW-DF2 single point of a molecule in the DFT code, with a search for lower electronic states (3 atoms): 19 s on 8 vCPUs (Intel Xeon).", "RPBE single point of a molecule in the DFT code, with a search for lower electronic states (3 atoms): 10 s on 8 vCPUs (Intel Xeon).", "HSE06-D3(BJ) single point of a molecule in the DFT code, with a search for lower electronic states (3 atoms): 19 s on 8 vCPUs (Intel Xeon).", "ωB97M-V single point of a molecule in the DFT code, with a search for lower electronic states (3 atoms): 53 s on 8 vCPUs (Intel Xeon).", "rev-vdW-DF2 single points on 4 structures in the DFT code, with a search for lower electronic states (64 atoms): 499 s on 16 vCPUs (Intel Xeon).", "RPBE single points on 4 structures in the DFT code, with a search for lower electronic states (64 atoms): 203 s on 16 vCPUs (AMD EPYC).", "HSE06-D3(BJ) single points on 4 structures in the DFT code, with a search for lower electronic states (64 atoms): 64 s on one H100.", "ωB97M-V single points on 4 structures in the DFT code, with a search for lower electronic states (64 atoms): 144 s on one H100.", "r²SCAN+rVV10 force constants by finite differences in the DFT code, 5 runs (61 to 64 atoms): 779 to 2,738 s each on 16 vCPUs (Intel Xeon).", "r²SCAN+rVV10 force constants by finite differences in the DFT code (3 atoms): 48 s on 8 vCPUs (Intel Xeon)."]}